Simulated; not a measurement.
{"formula": "Rb2NbF7", "space_group": "C2/c", "property": "effective masses", "method": {"name": "r²SCAN without spin–orbit coupling or phonons, as the bare bands' conductivity masses, averaged over each edge's carriers at 300 K", "program": "The DFT code and BoltzTraP2 26.3.1"}, "notes": ["A carrier's mass is the harmonic mean over directions.", "The distance to the next band is the least at one k-point, among the states within 0.1 eV of the edge.", "A density-of-states mass gives the effective density of states at 300 K, and can lie under the conductivity mass where a band isn't parabolic.", "Values are capped at 50 mₑ. A heavier mass is only rough, and the interpolation's noise can make it far too light.", "Coordinates of k are in the reciprocal axes of the conventional cell.", "The remaining notes are on the crystal's structure and ground state.", "The gap of a halide in r²SCAN is typically 25 to 35% too narrow, by our tests."], "caution": "Some of these results are doubtful; see the notes after them.", "structure": {"cell": {"a": 14.146, "b": 6.892, "c": 9.23, "beta": 130.41}, "sites": [["Rb", "8f", 0.1756, 0.0403, 0.2545], ["Nb", "4e", 0, 0.5737, 0.25], ["F", "4e", 0, 0.8673, 0.25], ["F", "8f", 0.077, 0.3612, 0.0106], ["F", "8f", 0.106, 0.3456, 0.3897], ["F", "8f", 0.153, 0.3621, 0.7987]], "relaxed_in": "r²SCAN", "starting_structure": "a calculated one from the Alexandria database"}, "values": {"electron_mass_mₑ": 31, "electron_masses_by_direction_mₑ": {"along c": 14, "along b": "over 50", "normal to the bc plane": "over 50"}, "electron_density_of_states_mass_mₑ": 20, "effective_density_of_conduction_states_at_300_K_per_cm3": 2.2e+21, "conduction_bottom_at": "near k = (0, 0.54, 0)", "distance_to_the_next_conduction_band_eV": 0.0, "hole_mass_mₑ": 37, "hole_masses_by_direction_mₑ": {"at 4° from c": 18, "along b": "over 50", "at 4° from the normal to the bc plane": "over 50"}, "hole_density_of_states_mass_mₑ": 27, "effective_density_of_valence_states_at_300_K_per_cm3": 3.5e+21, "valence_top_at": "near k = (0, 0.35, 0)", "distance_to_the_next_valence_band_eV": 0.0}, "ground_state": {"method": "r²SCAN", "program": "dft", "energy_above_hull_meV_per_atom": 25, "magnetic_order": "none"}, "notes_on_the_results": {"notes": ["Electrons, whose edge lies at a point near k = (0, 0.54, 0): 14.3 mₑ along c, 61 along b and 110 normal to the bc plane, with a harmonic mean of 31.3. Their density-of-states mass, with all bands and valleys, is 19.9 mₑ. At the edge's own wavevector, the next band lies 0.11 eV higher. Among the states within 0.1 eV of the edge, that vertical distance falls to zero.", "The valence band comes within 0.02 eV of its top at a point near k = (0, 0.54, 0) too.", "Holes, whose edge lies at a point near k = (0, 0.35, 0): 17.6 mₑ at 4° from c, 67 along b and 120 at 4° from the normal to the bc plane, with a harmonic mean of 37.4. Their band comes within 0.02 eV of that edge at a point near k = (0, 0.54, 0), where the gap counts as direct. Their density-of-states mass, with all bands and valleys, is 26.9 mₑ. At the edge's own wavevector, the next band lies 0.04 eV lower. Among the states within 0.1 eV of the edge, that vertical distance falls to zero.", "The remaining notes are on the crystal's structure and ground state.", "The crystal's relaxation moved far from the starting structure.", "The crystal lies 25 meV per atom above another structure of this formula, one built by analogy with a form of K₂NbF₇, in space group P2_1/c."], "on_the_method": {"known_error": "We have no test on bands as narrow as its electrons' and holes', whose masses depend strongly on the functional, and whose real carriers often hop as small polarons."}}, "run_times": {"this_property": ["r²SCAN single point with band energies, 4 runs (20 atoms, 36 k-points): from 10 s (bands at 46 k-points) to 24 s (bands at 320 k-points) on 16 vCPUs (AMD EPYC), summing to 66 s.", "r²SCAN single point with band energies, 2 runs (20 atoms, 36 k-points): 8 s (bands at 2 k-points) and 16 s (bands at 12 k-points) on 4 vCPUs (AMD EPYC).", "BoltzTraP2, band interpolation and Boltzmann transport (20 atoms, 12 bands, 198 irreducible k-points): 5 s on 4 vCPUs (AMD EPYC).", "Together these used 20 vCPU-minutes."]}}